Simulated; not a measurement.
{"formula": "Fe2CoGe", "space_group": "F-43m", "property": "lattice thermal conductivity", "of": {"temperature_K": 600}, "method": {"name": "the phonons' Boltzmann equation with three-phonon, four-phonon and isotope scattering but none by electrons or spins, and wave-like tunnelling between branches, on forces from r²SCAN", "program": "The DFT code, phono3py 4.13 and FourPhonon 1.3, with our own scripts for the force constants", "known_error": "In our test on six metals, against the lattice's part in published calculations that have the electrons' scattering, three came within 15% and three were about 2 to 4 times too high, and four carbides and nitrides that we checked for their high values were 4 to 9 times too high."}, "notes": ["The crystal is taken as perfectly ordered, and any mixing of its elements on one kind of site, as in a solid solution, would usually lower the conductivity, and greatly if their masses differ widely.", "The conductivity is a mean over directions, for the perfect lattice as it is at 0 K, whether or not that survives to this temperature.", "The force constants were fitted to the forces in 84 randomly displaced supercells, without the long-range forces of Born charges, which need a gap.", "The forces are those of the ferromagnetic state that was calculated, at 0 K. Heat that the spins carry is left out, and so is their scattering of phonons. That scattering would lower the lattice's part, above all where the spins are disordered.", "In r²SCAN the crystal has no gap, or one of under 0.1 eV. Heat that electrons carry, which is most of a good metal's, is left out, and so is their scattering of phonons. In our test, InAs, InSb and black phosphorus, whose calculated gaps are under 0.1 eV, came within 13% of their measured conductivities. Cu, TiC and θ-TaN came within 15% of the lattice's part in published calculations that have that scattering, but W was 4 times as high. Al was about 2 to 3.5 times as high as published even without it. TiN, HfN, TaC and NbC, which were checked for their high values, were 4 to 9 times as high as published lattice parts.", "The strongest bonds set the cubic forces' share, which says little of a loosely held atom.", "The carriers' medians are weighted by the heat that each mode carries, and that of the free path needn't be the product of the other two. These medians follow whichever modes still carry the heat, so more scattering can raise them.", "Branches are counted from the lowest at each wavevector.", "The phonons' mesh has 3,375 wavevectors, and a listed mode's share of the heat is that of all its equivalent wavevectors together. The modes nearest Γ also stand for the longer waves that the mesh misses, so their shares, and those of the lowest frequencies, depend on the mesh. The four-phonon rates are sampled at random, so the lifetime and share of a mode that is scattered mostly that way can be far off.", "Tunnelling between branches is in the conductivity, and is left out of the shares of the heat and of the medians. Tunnelling isn't calculated again for any figure in grains, with one isotope or without four-phonon scattering.", "The grains' walls are taken to scatter every phonon.", "The heat capacity and the diffusivity too are the vibrations' alone.", "The supercells' electrons are smeared by 0.2 eV, which weakens any anomaly that comes from the Fermi surface.", "Wavevectors q are in the reciprocal axes of the conventional cell.", "The remaining notes are on the crystal's structure and ground state.", "r²SCAN puts the magnetic metals Cr, Fe and Co too low in energy beside many of their compounds, so one that has been made can seem unstable, most of all where that element is among its competing phases.", "r²SCAN can give a metal moments that are too large, or that the real one lacks, and can choose the wrong order."], "values": {"conductivity_W_per_m_K": 7.9, "isotopically_pure_conductivity_W_per_m_K": 8.0, "conductivity_in_100_nm_grains_W_per_m_K": 7.1, "lattice_thermal_diffusivity_mm2_per_s": 2.3, "isochoric_heat_capacity_MJ_per_m3_K": 3.51, "heat_carriers": {"median_free_path_nm": 6.5, "median_speed_km_per_s": 2.7, "median_lifetime_ps": 2.2, "percent_of_heat_capacity_that_carries_half_the_heat": 7.7}, "frequency_below_which_heat_is_carried_cm-1": {"50%": 139, "90%": 231}, "percent_of_heat_by_frequency_cm-1": {"0 to 25": 3, "25 to 50": 11, "50 to 75": 6, "75 to 100": 11, "100 to 125": 15, "125 to 150": 7, "150 to 175": 10, "175 to 200": 13, "200 to 225": 12, "225 to 250": 10, "over 250": 3}, "percent_of_heat_by_branch": {"1": 23, "2": 14, "3": 17, "4": 9, "5": 12, "6": 8, "7 to 12": 18}, "modes_that_carry_the_most_heat": [{"branch": 3, "at": "q = (1/15, 1/15, 1/15)", "equivalent_wavevectors": 8, "frequency_cm-1": 43, "speed_km_per_s": 6.3, "lifetime_ps": 12, "percent_of_heat": 2.4}, {"branch": 3, "at": "q = (2/15, 0, 0)", "equivalent_wavevectors": 6, "frequency_cm-1": 41, "speed_km_per_s": 5.1, "lifetime_ps": 22, "percent_of_heat": 2.1}, {"branch": 3, "at": "q = (1/5, 1/15, 1/15)", "equivalent_wavevectors": 24, "frequency_cm-1": 75, "speed_km_per_s": 5.9, "lifetime_ps": 3.6, "percent_of_heat": 1.4}, {"branch": 1, "at": "q = (1/5, 1/15, 1/15)", "equivalent_wavevectors": 24, "frequency_cm-1": 38, "speed_km_per_s": 3.7, "lifetime_ps": 8.3, "percent_of_heat": 1.2}, {"branch": 1, "at": "q = (1/15, 1/15, 1/15)", "equivalent_wavevectors": 8, "frequency_cm-1": 19, "speed_km_per_s": 2.8, "lifetime_ps": 29, "percent_of_heat": 1.2}, {"branch": 2, "at": "q = (1/15, 1/15, 1/15)", "equivalent_wavevectors": 8, "frequency_cm-1": 19, "speed_km_per_s": 2.8, "lifetime_ps": 29, "percent_of_heat": 1.2}, {"branch": 1, "at": "q = (4/15, 2/15, 0)", "equivalent_wavevectors": 24, "frequency_cm-1": 47, "speed_km_per_s": 4.0, "lifetime_ps": 6.8, "percent_of_heat": 1.0}, {"branch": 3, "at": "q = (2/15, 2/15, 0)", "equivalent_wavevectors": 12, "frequency_cm-1": 67, "speed_km_per_s": 5.9, "lifetime_ps": 4.6, "percent_of_heat": 1.0}], "heat_capacity_weighted_anharmonic_linewidth_percent_of_frequency": 1.9, "cubic_forces_at_classical_thermal_displacements_percent_of_harmonic": 23, "four_phonon_percent_of_heat_carrying_phonons_scattering": 16, "tunnelling_percent_of_conductivity": 5}, "structure": {"cell": {"a": 5.692}, "sites": [["Fe", "4a", 0, 0, 0], ["Fe", "4c", 0.25, 0.25, 0.25], ["Co", "4b", 0.5, 0.5, 0.5], ["Ge", "4d", 0.75, 0.75, 0.75]], "relaxed_in": "r²SCAN", "starting_structure": "a calculated one from the Materials Cloud three-dimensional crystals database, as copied in the data set Massive Atomic Diversity"}, "ground_state": {"method": "r²SCAN", "program": "dft", "energy_above_hull_meV_per_atom": 47, "magnetic_order": "ferromagnetic"}, "notes_on_the_results": {"notes": ["The conductivity would be 23% higher without four-phonon scattering, and 7% lower in the relaxation-time approximation.", "Our own correction for the longest sound waves, which phono3py's mesh samples poorly, gives 4% of the conductivity.", "A separate calculation of its harmonic spectrum, by frozen waves, found no imaginary mode at its own wavevectors."]}, "run_times": {"this_property": ["Drawing of randomly displaced supercells: 1 s on 4 vCPUs (Intel Xeon).", "r²SCAN single point, 88 runs (spin-polarised): from 19 s (16 atoms, 100 k-points) to 3.8 min (32 atoms, 120 k-points) on 16 vCPUs, summing to 72 min.", "phono3py and FourPhonon, phonon Boltzmann transport with three-phonon scattering and randomly sampled four-phonon processes, after a fit of force constants to given forces (4 atoms, 3,375 three-phonon q-points): 1.8 min on 16 vCPUs (Intel Xeon).", "Together these used 20 vCPU-hours."]}}